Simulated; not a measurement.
{"formula": "Gd3ZnO", "space_group": "Pm-3m", "property": "altermagnetism and spin splitting", "method": {"name": "r²SCAN", "program": "dft", "known_error": "Its classing of a given order agreed with a second analysis for all 137 antiferromagnets in our tests, so it is as sure as the calculated order and structure."}, "notes": ["These values belong to the calculated collinear order, which may well not be the real one, and another order would have others.", "The remaining notes are on the crystal's structure and ground state.", "r²SCAN can choose the wrong magnetic order in a metal."], "caution": "The crystal's structure or ground state is in some doubt; see the notes after the results.", "values": {"is_altermagnet": false, "largest_spin_moment_within_a_sphere_μB": 7.04}, "structure": {"cell": {"a": 4.776}, "sites": [["Gd", "3c", 0, 0.5, 0.5], ["Zn", "1a", 0, 0, 0], ["O", "1b", 0.5, 0.5, 0.5]], "relaxed_in": "r²SCAN", "starting_structure": "a calculated one from the Alexandria database"}, "ground_state": {"method": "r²SCAN", "program": "dft", "energy_above_hull_meV_per_atom": 79, "magnetic_order": "antiferromagnetic"}, "notes_on_the_results": {"notes": ["In the calculated order, spins are opposed in 1/3 of the Gd–Gd pairs at 3.38 Å and in 1/3 at 4.78 Å. The real crystal's pattern can be another.", "It isn't an altermagnet, since a translation takes one spin's atoms to the other's, which makes the two spins' bands the same at every k-point. None of the orders that were searched is one.", "The remaining notes are on the crystal's structure and ground state.", "In its magnetic order, a distortion strains the crystal by up to 0.4% and shifts atoms by up to 0.03 Å, which is averaged out in the structure that is given."]}}